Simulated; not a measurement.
{"formula": "Na(N2H4)2(BH4)", "space_group": "Cc", "property": "second-order optical susceptibility", "method": {"name": "r²SCAN perturbation theory to third order, for the electrons at low frequency with the ions held", "program": "The DFT code, with our own scripts for the figures over directions", "known_error": "In our tests on 17 crystals with gaps over 1.5 eV in r²SCAN, a main entry was typically 15% from the one measured with infrared light and at worst 3 times it, in NaNO₂, and small entries were far rougher."}, "notes": ["The response has local fields but no excitons, and keeps r²SCAN's own gap, which is about 5.7 eV on its k-mesh, though a mesh can miss the band edges.", "d is half of χ⁽²⁾, in Voigt's notation with x along a, y along b and z normal to both. Symmetry, and Kleinman's at low frequency, gives the entries that aren't listed, and all change sign in the inverted crystal.", "A powder's d is Kurtz and Perry's root mean square over orientations, which ignores phase matching. The largest d is a size, without its sign.", "Miller's ratio is the powder's d over the cube of the mean linear susceptibility.", "The groups that contain hydrogen are held in one orientation here. In a real crystal such groups often turn or are disordered, which can average their share of the effect away.", "A direction in square brackets is a lattice vector's.", "The remaining notes are on the crystal's structure and ground state.", "The gap in r²SCAN is typically 20 to 30% too narrow, by our tests."], "values": {"powder_d_pm_per_V": 0.13, "largest_d_with_pump_and_harmonic_polarised_alike_pm_per_V": 0.24, "light_polarised_for_that_d": "along [2 0 −1]", "d_pm_per_V": {"d11": -0.16, "d12": 0.14, "d13": -0.09, "d31": 0.08, "d33": -0.08, "d32": -0.07}, "refractive_indices_for_light_polarised": {"at θ = 23° from z and φ = 180° from x": 1.524, "along b": 1.528, "at θ = 67° from z and φ = 0° from x": 1.542}, "miller_ratio_pm_per_V": 0.055}, "structure": {"cell": {"a": 6.333, "b": 11.392, "c": 8.457, "beta": 101.6}, "sites": [["Na", "4a", 0, 0.077, 0.0011], ["B", "4a", 0.2232, 0.2515, 0.2496], ["N", "4a", 0.1973, 0.0924, 0.6558], ["N", "4a", 0.2127, 0.434, 0.668], ["N", "4a", 0.2918, 0.4086, 0.837], ["N", "4a", 0.2856, 0.0778, 0.8261], ["H", "4a", 0.0664, 0.2671, 0.14], ["H", "4a", 0.0751, 0.3874, 0.628], ["H", "4a", 0.0739, 0.1505, 0.6486], ["H", "4a", 0.1716, 0.373, 0.8855], ["H", "4a", 0.1712, 0.4797, 0.1619], ["H", "4a", 0.1683, 0.2473, 0.3803], ["H", "4a", 0.3085, 0.1323, 0.6023], ["H", "4a", 0.3119, 0.1597, 0.2255], ["H", "4a", 0.3362, 0.007, 0.3398], ["H", "4a", 0.3474, 0.3331, 0.2513], ["H", "4a", 0.405, 0.3448, 0.8411], ["H", "4a", 0.4192, 0.1293, 0.8564]], "relaxed_in": "r²SCAN", "starting_structure": "a calculated one from the Materials Cloud three-dimensional crystals database, as copied in the data set Massive Atomic Diversity"}, "ground_state": {"method": "r²SCAN", "program": "dft", "energy_above_hull_meV_per_atom": 227, "magnetic_order": "none"}, "run_times": {"this_property": ["r²SCAN DFPT Raman tensors and χ⁽²⁾ with their ground state (36 atoms, 18 k-points, 48-point k-mesh for the density and further k-points of its own for the field's response): 46 s on 16 vCPUs (Intel Xeon)."]}}